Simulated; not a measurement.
{"formula": "MoIr2", "space_group": "Pnma", "property": "plasma frequency and Fermi velocity", "method": {"name": "r²SCAN", "program": "The DFT code and BoltzTraP2 26.3.1", "known_error": "In our tests on 28 metals, its plasma frequencies missed the measured ones by 13% in the median and were mostly too high, most of all in the magnets Fe and FeSn, at 1.7 and 2.6 times the measured."}, "notes": ["BoltzTraP2 interpolated the bands from 1320 irreducible k-points. The sums over the Fermi surface are at 300 K, without spin–orbit coupling. The plasma frequency is Drude's, unscreened. All electrons are taken to have one mean free path λ, which isn't calculated. Correlations that make electrons heavier are left out."], "structure": {"cell": {"a": 4.782, "b": 4.375, "c": 8.335}, "sites": [["Mo", "4c", 0.1695, 0.25, 0.1579], ["Ir", "4c", 0.1597, 0.25, 0.829], ["Ir", "4c", 0.1662, 0.25, 0.4947]], "relaxed_in": "r²SCAN", "starting_structure": "a calculated one from the Alexandria database"}, "values": {"plasma_frequency_eV": 3.8, "rms_fermi_velocity_1e5_m_per_s": 4.53, "resistivity_times_mean_free_path_1e-16_ohm_m2": 18.0, "lowest_plasma_frequency_eV": 3.31, "highest_plasma_frequency_eV": 4.44, "resistivity_times_mean_free_path_along_best_axis_1e-16_ohm_m2": 13.4, "resistivity_times_mean_free_path_along_worst_axis_1e-16_ohm_m2": 23.2}, "ground_state": {"method": "r²SCAN", "program": "dft", "energy_above_hull_meV_per_atom": 0, "magnetic_order": "none"}, "notes_on_the_results": {"notes": ["The plasma frequency is 4.44 eV along a, 3.57 along c and 3.31 along b, with a root mean square of 3.80. On their own k-mesh, these sums have 0.39 states per eV and atom at the Fermi level.", "The resistivity times λ is 13.4 × 10⁻¹⁶ Ω m² along a, 20.3 along c and 23.2 along b, with a harmonic mean of 18.0."]}, "run_times": {"this_property": ["r²SCAN single point with band energies, 8 runs (12 atoms, 252 k-points): from 10 s (bands at 80 k-points) to 25 s (bands at 660 k-points) on 16 vCPUs (AMD EPYC), summing to 2.5 min.", "BoltzTraP2, band interpolation and Boltzmann transport, 4 runs (12 atoms, 8 bands): from 4 s (80 irreducible k-points) to 11 s (1,320 irreducible k-points) on 4 vCPUs (AMD EPYC), summing to 27 s.", "Together these used 42 vCPU-minutes."]}}